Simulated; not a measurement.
{"formula": "La2ZrS5", "space_group": "Pnma", "property": "the gap and the moments in a hybrid functional", "method": {"name": "a hybrid functional, starting from the crystal as relaxed in r²SCAN", "program": "dft", "settings": {"hybrid": "r2SCANh"}, "run_in": "r²SCANh", "as_run": ["The DFT code calculated the crystal as relaxed in r²SCAN, with no atom moved, in r²SCANh, which has 10% exact exchange at every range, with the rest of exchange and correlation from r²SCAN."], "in_general": "Bands and any moments are made self-consistent in the hybrid from the ground state's magnetic order, with atoms held and without spin–orbit coupling. The less a crystal screens, the more exact exchange it needs. In our tests against 125 nonmagnetic solids' measured gaps, HSE06 was mostly nearer where PBE0 gave under 5 eV, which averaged 0.5 too wide. PBE0 was nearer above. Beyond 6.5 eV both fell short. The DFT code gives the levels and the moments, and our own scripts find the band edges among them."}, "notes": ["The DFT code calculated the crystal as relaxed in r²SCAN, with no atom moved, in r²SCANh, which has 10% exact exchange at every range, with the rest of exchange and correlation from r²SCAN."], "values": {"band_gap_by_r²SCANh_in_eV": 1.96}, "structure": {"cell": {"a": 11.599, "b": 8.224, "c": 7.445}, "sites": [["La", "8d", 0.1724, 0.0013, 0.0529], ["Zr", "4c", 0.0093, 0.25, 0.5729], ["S", "4c", 0.0046, 0.25, 0.9417], ["S", "4c", 0.19, 0.25, 0.3576], ["S", "4c", 0.2932, 0.25, 0.8368], ["S", "8d", 0.0762, 0.5339, 0.6739]], "relaxed_in": "r²SCAN", "starting_structure": "a measured one from the Crystallography Open Database"}, "notes_on_the_results": {"notes": ["Band gap (r²SCANh): 1.96 eV, direct, at Γ. r²SCAN's own gap is 1.42 eV, and direct."]}, "run_times": {"this_calculation": ["r²SCANh single point with band energies (32 atoms, 18 k-points, bands at 1 k-point): 41 s on 32 vCPUs (AMD EPYC)."]}}